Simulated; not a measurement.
{"material": "amorphous Zn₆₉Ga₁₉Sn₁₂ oxide", "nominal_atomic_percent": {"Ga": 8.58, "O": 54.85, "Sn": 5.42, "Zn": 31.15}, "how_its_cells_were_made": "The learned potential PET-MAD-S 1.6 cooled 6 melts of about 100 atoms (starting temperature 2800 to 3400 K) at 61 to 220 K/ps, with its pressure corrected to DFT's, to 45% of their starting temperature, and then to 300 K in a few ps. VASP, in r²SCAN+rVV10 without spin, then relaxed each glass's atoms and volume at 0 K. Springs kept the hot anions from pairing. So fast a quench leaves more disorder than a real glass has, and the composition may really crystallise or unmix.", "cell": "Number 3 of 6. One cell's values scatter about the glass's.", "atoms_in_the_cell": {"Ga": 10, "O": 57, "Sn": 5, "Zn": 32}, "structure": {"method": "A learned potential's quench, last relaxed in r²SCAN+rVV10 by our DFT code.", "cubic_cell_side_angstrom": 10.648, "positions_angstrom": {"Ga": [[4.92, 8.54, 9.69], [2.36, 7.83, 0.5], [9.1, 1.36, 0.37], [3.84, 9.57, 5.61], [2.01, 8.2, 8.19], [7.56, 6.6, 4.37], [5.87, 6.59, 1.22], [0.27, 3.36, 5.58], [4.93, 3.54, 7.12], [7.5, 7.37, 9.13]], "O": [[1.43, 6.57, 7.13], [8.8, 6.13, 9.44], [7.28, 1.31, 7.43], [9.63, 5.22, 1.44], [5.52, 10.38, 5.79], [1.13, 6.82, 1.59], [6.41, 5.16, 0.28], [10.25, 0.83, 7.6], [10.17, 0.03, 10.22], [0.89, 3.77, 7.39], [7.03, 9.51, 3.06], [5.77, 7.02, 8.51], [0.04, 1.53, 5.04], [4.48, 9.91, 0.77], [3.65, 4.56, 10.17], [3.99, 6.9, 1.58], [8.79, 2.81, 9.81], [4.44, 3.97, 2.59], [8.66, 9.94, 5.64], [3.37, 7.62, 9.63], [5.4, 1.17, 2.8], [7.98, 8.97, 8.46], [4.86, 2.92, 5.4], [6.34, 6.72, 2.96], [6.47, 4.18, 7.87], [1.38, 2.45, 9.74], [9.37, 6.12, 6.66], [0.72, 5.04, 9.79], [7.57, 0.34, 0.65], [5.27, 10.13, 8.83], [6.45, 8.02, 0.12], [3.78, 8.96, 3.84], [9.21, 3.21, 6.59], [0.36, 8.87, 7.26], [10.21, 2.26, 1.51], [3.72, 4.93, 7.49], [4.3, 5.96, 5.05], [0.63, 9.1, 4.68], [9.62, 10.56, 2.55], [2.08, 3.65, 5.01], [3.54, 8.29, 6.86], [2.21, 1.29, 2.83], [9.28, 7.26, 4.12], [0.87, 7.93, 9.83], [10.06, 4.22, 4.15], [7.24, 4.8, 4.76], [3.63, 2.35, 7.83], [2.36, 10.01, 8.83], [5.65, 2.36, 10.25], [1.34, 6.53, 4.37], [9.31, 8.12, 0.97], [1.68, 4.25, 2.07], [7.54, 2.98, 1.97], [6.64, 7.52, 5.66], [7.74, 1.77, 4.46], [1.85, 9.29, 1.57], [2.74, 0.33, 6.09]], "Sn": [[8.81, 1.25, 6.1], [2.42, 3.91, 8.78], [0.02, 7.43, 5.8], [0.34, 5.5, 2.95], [10.28, 6.62, 0.09]], "Zn": [[6.94, 9.27, 5.0], [0.27, 1.3, 3.05], [8.12, 4.23, 0.57], [10.56, 5.52, 8.04], [7.56, 0.91, 2.64], [5.28, 5.22, 9.31], [1.84, 8.44, 3.36], [4.46, 7.13, 3.57], [5.8, 1.39, 4.7], [2.57, 5.52, 5.84], [5.63, 2.85, 1.49], [5.17, 9.88, 2.63], [7.74, 9.1, 1.25], [0.57, 3.54, 0.57], [6.73, 10.13, 7.56], [3.72, 0.44, 8.09], [7.03, 2.52, 8.93], [5.34, 4.5, 4.22], [7.97, 4.72, 6.61], [5.02, 6.96, 6.66], [1.15, 0.61, 9.4], [5.74, 0.51, 10.55], [10.17, 2.67, 8.41], [0.81, 10.53, 6.13], [2.81, 3.05, 3.18], [9.4, 9.28, 3.89], [10.59, 9.56, 1.12], [8.31, 3.52, 3.63], [2.98, 2.17, 5.79], [9.73, 9.7, 8.5], [3.32, 5.04, 1.32], [3.05, 0.22, 1.61]]}}, "density": {"method": "The volume that VASP's r²SCAN+rVV10 gave after the learned potential's quench.", "known_error": "It was 4% from the measured density (root mean square) in 45 oxide glasses and dense films.", "g_per_cm3": 5.91}, "thermal_conductivity": {"method": "Calculated by the harmonic theory of Allen and Feldman, in r²SCAN+rVV10 without spin, by our plane-wave PAW DFT code. That relaxed the cell's atoms again at its volume, to 0.003 eV/Å, and found its force constants by perturbation theory, at 500 eV and Γ. They were interpolated to 4×4×4 wavevectors, with the long-ranged forces of the Born charges. A mode's diffusivity sums its couplings to the others by the heat flux, and we gave that sum's delta function a Gaussian's standard deviation of 0.93 meV, which is four spacings of the lower half of the modes. The modes have Bose–Einstein statistics, and the structure is frozen at every temperature. Anharmonicity, the long free paths of sound waves, any electrons' heat and a film's interfaces are left out.", "known_error": "It usually reads low, and it failed its check on films. For about 55 bulk oxide glasses at room temperature, it gave a median 0.8 of the measured value, and 0.65 to 1.1 for eight in ten. About a quarter of those were measured as diffusivities, which we multiplied by our own heat capacities. For 19 oxide and nitride films the median was 0.8 too, but that range was 0.5 to 1.6, and it predicted the changes between one laboratory's films no better than assuming none. In–Zn and In–Ga–Zn oxides read 0.45 to 0.75, and no oxide of Hf or Zr could be checked. Other temperatures are nearly unchecked, and the cold values can be much lower still, as Si₃N₄'s was at 100 K.", "at_300_k_w_per_m_k": 0.838, "along_x_y_and_z_at_300_k_w_per_m_k": [0.836, 0.794, 0.885], "by_temperature_w_per_m_k": {"100 K": 0.494, "150 K": 0.637, "200 K": 0.731, "250 K": 0.795, "300 K": 0.838, "400 K": 0.891, "500 K": 0.919, "600 K": 0.935}}, "dielectric_response": {"method": "Perturbation theory in r²SCAN+rVV10 by our DFT code, on a shifted 2×2×2 mesh, with the ions' part from the harmonic modes at Γ. One soft mode can dominate that part in a cell.", "known_error": "These weren't themselves checked against measurements. In 356 oxide cells both constants were a median 2% above those of a method in VASP, whose static constant erred by about 25% against measured oxides. That one was 1.6 to 1.8 times too high for five of nine films with much La or Zr, and only 0.4 to 0.6 of the four highest measured constants, those of Nb₂O₅, SrTa₂O₆, LaLuO₃ and a bismuth borate.", "electronic_dielectric_constant": 4.21, "static_dielectric_constant": 15.4, "mean_born_charges_e": {"Ga": 2.97, "O": -2.07, "Sn": 3.97, "Zn": 2.14}}, "notes_on_the_results": {"remarks": ["1 of the 6 melts showed Bragg peaks at first, and ended amorphous only when cooled again, faster."]}, "run_times": ["r²SCAN+rVV10 relaxation, perturbation theory with a field and Allen–Feldman sums in our DFT code (104 atoms): 750 s on 16 vCPUs (AMD EPYC)."]}